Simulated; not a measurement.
{"formula": "NiSbO2Cl", "space_group": "P2_1/m", "property": "orbital make-up of the electronic states", "method": {"name": "r²SCAN+U+rVV10 (U = 2.4 eV on Ni), with Löwdin's projections of the states", "program": "our DFT code", "known_error": "In our tests on eleven compounds of Cr to Ni, VASP's U, which acts on other orbitals than our DFT code's, gave the d states 1 to 9 points more of the valence edge, in one made the lowest empty state another band's, and moved the d states' centre up by up to 0.4 eV and the anion's p down by up to 0.6 in the five where those were compared, while another choice of orbitals often changes a share by 10 to 60% of itself."}, "notes": ["Our DFT code projects the states on free atoms' orbitals, made orthogonal by Löwdin's method, and our own script averages over energy, so counts and shares are approximate.", "A shell's centre is the mean energy of the middle 80% of its filled states, over all its element's atoms, and its marks are the means around their 10% and 90% points. Its count includes its share of the bonds, so a formally empty shell has one too.", "What a shell has below the lowest energy that is counted, as in the 2s bands of N, O and F, is left out, so its count can be short.", "Energies are from the valence-band top, and states are counted down to −12 eV, or −17 for Sb 5s. A shell may have gaps between its marks, so its centre is a mean and needn't be a level. Weight in a distant band can pull a mark far out, and the centre too.", "The U lowers the filled states of the shell that it acts on and raises the empty ones, so these figures depend on its size.", "The shares of the highest filled and the lowest empty state are means over any states that are degenerate with them. Those within 0.3 eV can differ, since a flatter band nearby can outweigh that state.", "The rest of the states lies in shells that aren't named, such as most elements' outer s, or in no orbital, as between the atoms. Most metals' empty p shells aren't projected on, so their neighbours' counts and shares take in part of that weight.", "These states are calculated without spin–orbit coupling, which would split Sb 5p.", "The remaining notes are on the crystal's structure and ground state.", "In our tests on oxides of divalent Mn or Ni, the gap in r²SCAN with a U was mostly too narrow, by up to 1.8 eV.", "r²SCAN+U+rVV10 can choose the wrong magnetic order, or give one to a crystal that really has none."], "values": {"filled_shells": {"Ni 3d": {"electrons_per_atom": 8.2, "centre_eV": -3.66, "lower_mark_eV": -5.9, "upper_mark_eV": -1.7}, "Sb 5s": {"electrons_per_atom": 1.6, "centre_eV": -6.54, "lower_mark_eV": -9.7, "upper_mark_eV": -0.6}, "Sb 5p": {"electrons_per_atom": 1.5, "centre_eV": -4.11, "lower_mark_eV": -6.5, "upper_mark_eV": -0.9}, "O 2p": {"electrons_per_atom": 5.1, "centre_eV": -3.91, "lower_mark_eV": -7.2, "upper_mark_eV": -1.4}, "Cl 3p": {"electrons_per_atom": 5.6, "centre_eV": -2.45, "lower_mark_eV": -4.8, "upper_mark_eV": -0.7}}, "shares_within_0.3_eV_of_the_valence_band_top_percent": {"Cl 3p": 51, "O 2p": 19, "Sb 5s": 15, "Sb 5p": 8, "Ni 3d": 6, "the rest": 2}, "shares_within_0.3_eV_of_the_conduction_band_bottom_percent": {"Ni 3d": 82, "Cl 3p": 6, "O 2p": 4, "Sb 5p": 2, "the rest": 5}, "shares_of_the_highest_filled_state_percent": {"Cl 3p": 53, "O 2p": 17, "Sb 5s": 13, "Sb 5p": 7, "Ni 3d": 7, "the rest": 2}, "shares_of_the_lowest_empty_state_percent": {"Ni 3d": 77, "Sb 5p": 7, "Cl 3p": 5, "O 2p": 2, "the rest": 9}}, "structure": {"cell": {"a": 5.42, "b": 4.043, "c": 7.142, "beta": 86.09}, "sites": [["Ni", "2e", 0.073, 0.25, 0.1289], ["Sb", "2e", 0.2193, 0.25, 0.6036], ["O", "2e", 0.0144, 0.25, 0.8505], ["O", "2e", 0.9421, 0.25, 0.4062], ["Cl", "2e", 0.4871, 0.25, 0.1779]], "relaxed_in": "r²SCAN+U+rVV10 (U = 2.4 eV on Ni)", "starting_structure": "a calculated one from the Alexandria database"}, "ground_state": {"method": "r²SCAN+U+rVV10", "program": "our DFT code", "energy_above_hull_meV_per_atom": 77, "magnetic_order": "antiferromagnetic"}, "run_times": {"this_property": ["Our DFT code, r²SCAN+U+rVV10 single point with density of states (20 atoms, 100 k-points, 800-point k-mesh for the density of states, spin-polarised): 3.2 min on 16 vCPUs (Intel Xeon)."]}}